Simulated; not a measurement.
{"formula": "ThN", "space_group": "Fm-3m", "property": "optical response and colour of a metal", "method": {"name": "r²SCAN", "program": "dft", "known_error": "In our tests on 21 metals, its reflectance near 633 nm missed the measured one by 4 percentage points in the median, but by 19 to 28 in copper, TiN and AuAl₂, and in an earlier test by 38 in VN."}, "notes": ["The spectrum is that of independent particles, without local fields or spin–orbit coupling. The free electrons' damping isn't calculated, but taken as 0.1 eV. The transitions between bands are smeared by 0.1 eV, and their lifetimes, which would smooth peaks and dips, are left out.", "A reflectance is a flat surface's at normal incidence, and the colour is that of its mirror reflection in daylight. They and ε are means over polarisations. The film is free-standing and has that mean ε, and the sunlight is AM1.5G. The sphere is far smaller than the wavelength, and a value for a range is a mean over photon energy. The dip is the lowest clear local minimum from 390 to 750 nm, and its place is only rough.", "The lowest plasmon is taken as the first energy at which ε₁ rises through zero with an ε₂ under 2, or under 5 if that zero is sharp. The strongest peak of energy loss can lie far higher."], "values": {"unscreened_plasma_energy_of_free_electrons_eV": 6.67, "lowest_plasmon_eV": 2.72, "interband_onset_eV": 1.28, "width_of_clear_window_above_plasmon_eV": 0.0, "reflectance_percent": {"450 nm": 14, "550 nm": 58, "633 nm": 67, "650 nm": 67}, "permittivity_at_633_nm": {"ε1": -6.4, "ε2": 4.9}, "dip_in_reflectance": {"wavelength_nm": 420, "reflectance_percent": 6}, "interband_ε2": {"0.5 eV": 0.0, "0.75 eV": 0.0, "1 eV": 0.0, "1.25 eV": 0.63, "1.5 eV": 7.9, "2 eV": 4.0, "3 eV": 1.2, "5 eV": 5.2}, "plasmonic_quality_−ε1/ε2_at_633_nm": 1.3, "colour_CIELAB": {"L*": 80, "a*": -7, "b*": 49, "C*": 49}, "sunlight_absorbed_by_an_opaque_piece_percent": 35, "daylight_through_a_10_nm_film_percent": 68, "absorption_of_a_small_sphere_in_water_um2_per_um3": {"400 to 700 nm": 44, "700 to 1350 nm": 8.2}, "mean_interband_ε2_from_800_to_2500_nm": 1.3}, "structure": {"cell": {"a": 5.169}, "sites": [["Th", "4a", 0, 0, 0], ["N", "4b", 0.5, 0.5, 0.5]], "relaxed_in": "r²SCAN", "starting_structure": "a measured one from the Crystallography Open Database"}, "ground_state": {"method": "r²SCAN", "program": "dft", "energy_above_hull_meV_per_atom": 0, "magnetic_order": "none"}, "notes_on_the_results": {"notes": ["With the transitions between bands, the lowest plasmon lies at 2.72 eV, where the mean ε₁ rises through zero and ε₂, with the free electrons' part, is 1.5.", "Up to 8 eV, the mean ε₂ of the transitions between bands has local peaks of 8.2 at 1.6 eV and 12 at 5.9 eV. It first reaches 1 at 1.28 eV. It is over 1 at the plasmon, so no clear window, in which it would stay under 1, opens there.", "Between 0.5 and 5 eV, a small sphere of it in water absorbs with its most prominent peak at 2.36 eV, where its cross-section for each volume is 88 μm² per μm³ and ε is −2.7 + 2.6i. The sphere's plasmon needs ε₁ near −3.5 and a small ε₂."]}, "run_times": {"this_property": ["r²SCAN single point with independent-particle optics (2 atoms, 12×12×12 k-mesh, 24 empty bands): 14 s on 4 vCPUs (AMD EPYC)."]}}